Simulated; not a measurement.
{"formula": "C6H10O3N2·H2O", "space_group": "P1", "property": "relaxed structure and formation energy", "method": {"name": "r²SCAN+rVV10", "program": "dft", "known_error": "On molecular and organic crystals with hydrogen in our tests, none with a Hubbard U, it put 14 formation energies 0.1 eV per atom below their measured enthalpies, and made volumes 5% too small, on average. Its competing phases and elements may have used any of our builds. Put on one zero, their energies agreed within 0.13 meV per atom in nine of ten, but about one magnetic run in fifty ended in another state."}, "notes": ["The hull is built from a list of measured and predicted phases of these elements, in the same method. Most of those were relaxed by a learned potential and then loosely by DFT, which in a few left the potential's cell as it was.", "The formation energy leaves out zero-point energy, which matters with so much hydrogen, and in our tests those of compounds rich in N–H bonds lay 0.06 to 0.19 eV per atom below their measured enthalpies.", "The cohesive energy is relative to free atoms, and not to free molecules.", "An organic compound can lie far above the hull and still keep, since its bonds change only over high barriers.", "A label such as C1 counts that element's sites, in the structure's order.", "The formation energy is relative to graphite, H₂ molecules, O₂ molecules and N₂ molecules.", "In a crystal of molecules, the gap in r²SCAN+rVV10 was typically 35 to 45% narrower than by G₀W₀ in our tests."], "values": {"formation_energy_eV_per_atom": -0.504, "energy_above_hull_meV_per_atom": 129, "cohesive_energy_eV_per_atom": 4.47, "band_gap_eV": 4.72, "gap_is_direct": false, "least_direct_gap_eV": 4.98, "density_g_per_cm3": 1.56, "volume_Å3_per_atom": 7.8, "magnetic_order": "none", "dimensions_of_bonding": 0, "is_polar": true, "nearest_neighbours_Å": {"H–O": 0.98, "H–N": 1.02, "C–H": 1.09, "C–O": 1.24}, "neighbours": {"C1": "3 H at 1.09 Å and 1 C at 1.51 Å", "C2 and C3": "1 O at 1.24 to 1.25 Å, 1 N at 1.33 to 1.34 Å (O–C–N 122 to 123°) and 1 C at 1.51 Å", "C4 and C6": "1 H at 1.10 Å, 1 N at 1.45 to 1.46 Å and 2 C at 1.51 to 1.54 Å", "C5": "2 H at 1.09 Å (109° apart), 1 O at 1.41 Å and 1 C at 1.54 Å (O–C–C 110°)", "H1 and H6": "1 N at 1.02 to 1.03 Å, facing 1 O at 1.85 to 1.90 Å (N–H···O 171 to 173°)", "H2, H3, H7, H8, H9, H11 and H12": "1 C at 1.09 to 1.10 Å", "H4 and H5": "1 O at 0.98 Å, facing 1 O at 1.76 to 1.77 Å (O–H···O 165 to 170°)", "H10": "1 O at 0.99 Å, facing 1 O at 1.63 Å (O–H···O 174°)", "O1 and O2": "1 C at 1.24 to 1.25 Å", "O3": "2 H at 0.98 Å (105° apart)", "O4": "1 H at 0.99 Å and 1 C at 1.41 Å", "N1 and N2": "1 H at 1.02 to 1.03 Å and 2 C at 1.33 to 1.46 Å (C–N–C 125 to 126°)"}, "lowest_mixture_of_other_formulas": [{"formula": "(NH4)2CO3·H2O", "space_group": "Pnma", "share_of_atoms": 0.354, "formation_energy_eV_per_atom": -0.855, "structure_is_from": "OQMD"}, {"formula": "NH3·H2O", "space_group": "Pbca", "share_of_atoms": 0.292, "formation_energy_eV_per_atom": -0.675}, {"formula": "C", "share_of_atoms": 0.229}, {"formula": "H2O", "space_group": "R-3", "share_of_atoms": 0.125, "formation_energy_eV_per_atom": -1.067, "structure_is_from": "the Materials Project"}], "energy_above_that_mixture_meV_per_atom": 129}, "structure": {"cell": {"a": 4.636, "b": 5.076, "c": 8.139, "alpha": 94.98, "beta": 91.7, "gamma": 100.89}, "sites": [["C", "1a", 0, 0, 0], ["C", "1a", 0.0434, 0.359, 0.8015], ["C", "1a", 0.5321, 0.0328, 0.6296], ["C", "1a", 0.6814, 0.2904, 0.5637], ["C", "1a", 0.7551, 0.2333, 0.3829], ["C", "1a", 0.838, 0.1554, 0.8899], ["H", "1a", 0.0797, 0.5789, 0.6062], ["H", "1a", 0.1376, 0.887, 0.9279], ["H", "1a", 0.1375, 0.1359, 0.0943], ["H", "1a", 0.2238, 0.6016, 0.2555], ["H", "1a", 0.3496, 0.562, 0.0822], ["H", "1a", 0.5298, 0.7942, 0.8128], ["H", "1a", 0.5234, 0.4267, 0.5664], ["H", "1a", 0.5582, 0.1206, 0.3139], ["H", "1a", 0.7093, 0.2751, 0.9674], ["H", "1a", 0.6949, 0.5498, 0.2748], ["H", "1a", 0.8415, 0.8604, 0.0628], ["H", "1a", 0.9245, 0.1092, 0.3787], ["O", "1a", 0.2881, 0.4707, 0.8672], ["O", "1a", 0.3232, 0.886, 0.5487], ["O", "1a", 0.4051, 0.6393, 0.1955], ["O", "1a", 0.8661, 0.478, 0.3159], ["N", "1a", 0.639, 0.9696, 0.7723], ["N", "1a", 0.9496, 0.4217, 0.6572]], "relaxed_in": "r²SCAN+rVV10", "before_relaxation": {"source": "a measured one from the Crystallography Open Database", "space_group": "P1", "cell": {"a": 4.759, "b": 5.222, "c": 8.389, "alpha": 92.57, "beta": 93.04, "gamma": 102.59}, "sites": [["C", "1a", 0, 0, 0], ["C", "1a", 0.0504, 0.3564, 0.8036], ["C", "1a", 0.5506, 0.0239, 0.6323], ["C", "1a", 0.7016, 0.2792, 0.5662], ["C", "1a", 0.7663, 0.2297, 0.3945], ["C", "1a", 0.8433, 0.1519, 0.8906], ["H", "1a", 0.0582, 0.5391, 0.629], ["H", "1a", 0.1132, 0.9061, 0.9382], ["H", "1a", 0.1242, 0.1196, 0.077], ["H", "1a", 0.2982, 0.6871, 0.277], ["H", "1a", 0.3582, 0.5271, 0.082], ["H", "1a", 0.5462, 0.8181, 0.81], ["H", "1a", 0.5689, 0.3987, 0.5673], ["H", "1a", 0.5907, 0.1412, 0.3333], ["H", "1a", 0.727, 0.2439, 0.9558], ["H", "1a", 0.7282, 0.5141, 0.275], ["H", "1a", 0.8622, 0.8771, 0.054], ["H", "1a", 0.9034, 0.1171, 0.3901], ["O", "1a", 0.284, 0.4736, 0.8733], ["O", "1a", 0.3526, 0.8769, 0.5525], ["O", "1a", 0.4201, 0.6274, 0.1998], ["O", "1a", 0.8836, 0.4745, 0.3271], ["N", "1a", 0.6485, 0.9693, 0.7762], ["N", "1a", 0.9657, 0.4088, 0.6589]]}}, "measured": ["The calculation began from the structure of COD 2004536 (Swenson et al., Acta Crystallographica C, 1996, doi:10.1107/S0108270195012248)."], "notes_on_the_results": {"notes": ["DFT reaches this structure both by itself and after a learned potential has taken the relaxation's first steps. No distortion of lower symmetry was looked for, except any that an order of spins or orbitals brings, so the crystal may be unstable against one.", "Its volume ends 8% smaller than in the measured structure from which it began. The calculation leaves out thermal and zero-point expansion.", "The strongest bonds, judged by their lengths, form separate C₆H₁₀O₃N₂ and H₂O groups, and the shortest contact between those is H–O at 1.63 Å. Between atoms other than H it is O–O at 2.62 Å.", "Another structure of this formula, a measured one (COD 2010804) in space group P2_1, made of separate C₆H₁₂O₄N₂ molecules, lies 6 meV per atom below the crystal. That structure has a formation energy of −0.510 eV per atom and 8.1 Å³ per atom, and is listed with 48 atoms in its primitive cell. On its own mesh of k-points, that structure's gap is 5.1 eV in r²SCAN+rVV10.", "No moments survive from a start with parallel spins.", "The band gap is indirect, from the zone-boundary point k = (0.5, 0, −0.5) to the zone-boundary point k = (0, 0, 0.5). The least direct gap lies at Γ. Here k is in the reciprocal axes of the conventional cell."]}, "run_times": {"relaxation_and_ground_state": ["The learned potential PET-MAD, first guess at the structure, which DFT may not use (24 atoms): 15 s on 4 vCPUs (Intel Xeon).", "r²SCAN+rVV10 single point, 2 runs (24 atoms, 60 k-points, spin-polarised): 14 s each on 16 vCPUs (Intel Xeon).", "r²SCAN+rVV10 relaxation, 4 runs (24 atoms): from 4 s (60 k-points, 2 steps) to 40 s (60 k-points, 13 steps) on 16 vCPUs, summing to 91 s.", "r²SCAN+rVV10 single point with band energies, 2 runs (24 atoms, 60 k-points): 4 s (bands at 44 k-points) and 20 s (bands at 178 k-points) on 16 vCPUs.", "Together these used 39 vCPU-minutes."]}}